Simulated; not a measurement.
{"formula": "SiC", "crystal": "3C-SiC", "space_group": "F-43m", "property": "how much a point defect lowers the lattice thermal conductivity", "of": {"defect": "Zn on C's site", "site": "4c (0.25, 0.25, 0.25)", "charge": 2, "unpaired_electrons": 2, "masses_amu": {"Zn": 65.4, "C": 12.0}, "1e20_per_cm3_as_percent_of_the_atoms": 0.1}, "method": {"programs": "VASP 6.6.1, with our own scripts for the relaxations and force constants", "steps": ["The defect's spin and starting structure were taken from a separate search of ours in VASP, among several structures. By that search's energies in r²SCAN, set against HSE06's band edges, this is its stable charge for Fermi levels from 0.6 to 1.01 eV above the valence-band top, in a gap of 2.23 eV.", "The aim was to relax it in r²SCAN in supercells of 64 and 216 sites, and in HSE06 and PBEsol in 64, in a uniform background charge, and to take its force constants from moving the nearby atoms by ±0.02 Å, for its scattering of phonons. The runs have a cutoff of 420 eV and one k-point, away from Γ, but for r²SCAN's relaxation in the small supercell, which has 4 symmetric ones."], "sites_in_the_supercells": {"small": 64, "large": 216}}, "no_result": "Its force constants in r²SCAN, in the small supercell, leave one distortion unstable, but relaxing along that gained under 1 meV. So either its well is too flat for these force constants to resolve, or the single k-point has softened it, and no harmonic scattering rates can be given.", "structure": {"host": {"cell_in_Å": {"r²SCAN": {"a": 4.354}, "HSE06": {"a": 4.344}, "PBEsol": {"a": 4.358}}, "sites_in_r²SCAN": [["Si", "4a", 0.0, 0.0, 0.0], ["C", "4c", 0.25, 0.25, 0.25]], "starting_structure": "a measured one from the Crystallography Open Database"}}, "notes": ["VASP prints its BRMIX warning once in a charged cell's first, rough run, since that starts from neutral atoms' density. That one is harmless."], "run_times": ["r²SCAN relaxation in VASP, 2 runs (64 atoms): 969 to 980 s each on 32 vCPUs (AMD EPYC, Intel Xeon).", "r²SCAN relaxation in VASP, 2 runs (64 atoms): 164 to 307 s each on 16 vCPUs (AMD EPYC, Intel Xeon).", "r²SCAN force constants in VASP, 4 runs (64 atoms): 435 to 2,016 s each on 16 vCPUs (AMD EPYC, Intel Xeon).", "the change in the force constants, and the supercell's stability, 2 runs: 1 to 2 s each on 4 vCPUs (AMD EPYC, Intel Xeon)."]}